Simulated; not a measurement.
{"formula": "Sr2Cu2ZnO2S2", "space_group": "I4/mmm", "property": "vacancy", "of": {"defect": "Zn vacancy", "ends_as": "Cu on Zn's site, 4.9 Å from a vacancy of Cu", "charge": 0}, "method": {"name": "r²SCAN supercell, relaxed in a fixed cell", "program": "dft", "known_error": "In 25 pure metals the vacancy's energy was 0.3 eV from the measured one on average and up to 1.1 eV off, and five vacancies other than O's in compounds with a gap were 0.2 to 1.1 eV too low; no alloy or metallic compound was checked, and of magnetic compounds only two oxides, whose O vacancies were 0.3 and 0.9 eV too high."}, "notes": ["It is in a supercell of 81 atoms that repeats every 12.0 Å.", "In the compound the chemical potential of Zn is at most its element's, and wherever it is lower, the vacancy costs less by as much.", "Only the neutral defect was calculated, though in a crystal with a gap a charged one may cost less.", "The remaining notes are on the crystal's structure and ground state.", "r²SCAN puts Cu's and Ag's filled d levels too high, so such a compound's gap is typically 0.6 to 1.1 eV too narrow, and can close."], "caution": "Some of these results are doubtful; see the notes after them.", "values": {"formation_energy_with_its_atom_put_in_its_element_eV": 1.03, "the_same_with_no_atom_moved_eV": 3.67, "element_as": "hcp Zn (space group P6_3/mmc)", "change_of_net_moment_muB": 0.0}, "structure": {"cell": {"a": 3.99, "c": 17.769}, "sites": [["Sr", "4e", 0, 0, 0.4081], ["Cu", "4d", 0, 0.5, 0.25], ["Zn", "2a", 0, 0, 0], ["O", "4c", 0, 0.5, 0], ["S", "4e", 0, 0, 0.1737]], "relaxed_in": "r²SCAN", "starting_structure": "a calculated one from the Materials Project"}, "ground_state": {"method": "r²SCAN", "program": "dft", "energy_above_hull_meV_per_atom": 76, "magnetic_order": "none"}, "notes_on_the_results": {"notes": ["The energy with no atom moved is rough, since it adds the gain by relaxing as found on the relaxation's coarser k-points.", "Relaxing moves the nearest atoms: 4 O by 0.10 Å inwards. One Cu atom moves into the empty site and leaves its own, so the defect is an antisite, 4.9 Å from a vacancy of Cu. The distances that shorten by 0.4 Å or more, to under 3.6 Å, are 1 Cu–O from 5.97 to 1.90 Å, 2 Cu–O from 5.26 to 1.90 Å, 1 Cu–O from 4.44 to 1.90 Å, 2 Cu–Sr from 5.27 to 3.24 Å, 2 Cu–Sr from 6.39 to 3.25 Å, 2 Cu–Sr from 7.54 to 3.26 Å and 1 more, which may include new bonds.", "The crystal's gap in r²SCAN is 1.28 eV, and the vacancy leaves 2.0 holes in the valence band or near it. Electrons or holes crowd the band of so small a cell, and an estimate of that, 0.03 eV, has been taken off the energy.", "Many real oxides, nitrides and halides trap a hole on one or two anions beside a cation's vacancy, and a functional without exact exchange tends to spread it. So such a vacancy's empty levels may lie much deeper in the gap, and nothing here shows that it is a shallow acceptor.", "A learned potential (PET-OMat) gave DFT its first guess, and found no other low minimum by pushing the atoms around this vacancy. A further starting structure for DFT had a new bond between two of the vacancy's anions. That gave no clearly lower form. The potential also relaxed nearby atoms of other elements into the empty site. Only its lowest result was a further starting structure for DFT, with one Cu moved in from 4.9 Å away. That led to the lowest form. No run began with a new bond between the anions around the site that the Cu left, which might lower the form with the moved Cu. A form with the site still empty could persist behind a barrier, which wasn't calculated. Such a search can miss a still lower form. Also relaxed: the same site from its first guess, 1.30 eV higher (its largest move is O's 0.14 Å)."]}, "run_times": {"this_property": ["The learned potential PET-OMat, relaxations of a supercell with a vacancy (80 atoms, 1 defect position): 69 s on 16 vCPUs (Intel Xeon).", "r²SCAN relaxation in a fixed cell, 4 runs (80 atoms, 2×2×2 k-mesh): from 26 s (5 steps) to 60 s (spin-polarised, 2 steps) on 16 vCPUs (Intel Xeon), summing to 2.9 min.", "r²SCAN single point, 6 runs (80 atoms, spin-polarised): from 24 s to 68 s (both of those: 2×2×2 k-mesh) on 16 vCPUs (Intel Xeon), summing to 4.7 min.", "r²SCAN single point, 2 runs (9 atoms): 6 s (72 k-points) and 8 s (144 k-points) on 4 vCPUs (Intel Xeon).", "r²SCAN relaxation in a fixed cell, 2 runs (2×2×2 k-mesh): 6.3 min (81 atoms, 5 steps) and 9.8 min (80 atoms, 6 steps) on 4 vCPUs (Intel Xeon).", "r²SCAN single point, 6 runs (80 atoms): from 3.1 min (2×2×2 k-mesh) to 8.8 min (2×2×2 k-mesh, spin-polarised) on 4 vCPUs (Intel Xeon), summing to 32 min.", "Together these used 5.6 vCPU-hours.", "Its runs, timed or not, include those on the perfect crystal, but not any shared ones behind its element's energy.", "Besides those, the learned potential PET-OMat, relaxations with an atom of another element moved into the empty site: 10 min on 16 vCPUs (Intel Xeon), for 64 vacancies at once."]}}